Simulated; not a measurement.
{"material": "amorphous La₀.₉Hf₀.₁O₀.₉₄N₀.₄ on 4H-SiC", "family": "amorphous insulators on GaN and silicon carbide", "design": {"channel": "4H-SiC", "host": "La", "guest": "Hf", "share": 0.1, "nitrogen": 0.3}, "what": "one cell of amorphous La₀.₉Hf₀.₁O₀.₉₄N₀.₄", "formula": "Hf4La36N16O38", "method": "Quenched from the melt with the learned potential PET-MAD, which also gave the vibrations, and relaxed with its cell in r²SCAN (our DFT code). The gap with vibrations is from one snapshot, so its difference from the gap at rest is noisy. A gap is at Γ. It passes over one filled level for every 20 anions, and up to as many empty ones that are spread over fewer than ten atoms. The optical permittivity is from r²SCAN in VASP.", "check_against_measurements": {"summary": "Barriers for holes were compared with 18 photoemission values from three groups, mostly of simple oxides on GaN. A change of insulator within one group's values was 0.63 eV off, against 1.03 eV for predicting no change, but among the metal oxides alone it was hardly better than predicting no change. Barriers for electrons failed the same check (1.6 eV off, no better than no change), and oxynitrides, the interface's own dipole and the other properties are unchecked.", "properties": {"barrier for holes": {"bar": "missed, with an error in a change of 0.63 eV, where 0.5 was allowed and predicting no change gives 1.03", "least_change_taken_as_resolved": "0.65 eV"}}, "failed": {"barrier for electrons": "an error in a change of 1.63 eV, against a bar of 0.50 and 1.60 for predicting no change"}}, "known_limit": "Against 12 measured cases on GaN and SiC, ten of this method's conduction edges were within about 0.8 eV, as often high as low. MgO's was about 3 eV too low, and that of an oxide of Al and Ti 1.5 eV too high. So a change in the barrier for electrons between insulators was no better than predicting none.", "caveats": ["By our own rule, a cell is partly crystallised if its cations' strongest Bragg peak is over half a perfect crystal's. Glassy ones have 0.15 to 0.4 of it, and some lie between.", "The hybrid's gaps of these glasses can miss those of real films by about 2 eV either way. Silica's is 9.9 eV against a measured 8.9 (Afanas'ev and Stesmans, 2000), and MgO's barriers on GaN are 2.3 eV for holes and 0.1 for electrons, against a measured 1.2 and 2.8 (Supardan and colleagues, 2019)."], "quench_ps": 13.8, "partly_crystallised": true, "density_g_cm3": 5.666, "optical_permittivity_zz": 4.557, "gap_ev": {"r2scan": 1.888, "hse06": 2.589, "dielectric_dependent_pbe0": 3.105, "dielectric_dependent_pbe0_with_vibrations": 3.108}, "cations": {"Hf": {"anions_around": 4.5, "median_bond_angstrom": 2.041}, "La": {"anions_around": 5.472, "median_bond_angstrom": 2.432}}, "largest_force_left_ev_angstrom": 0.037, "structure_from_learned_potential": {"lattice_angstrom": [[12.322, 0.0, 0.0], [0.0, 12.322, 0.0], [0.0, 0.0, 12.322]], "sites_fractional": [["La", 0.1942, 0.195, 0.367], ["La", 0.6184, 0.4648, 0.8878], ["La", 0.1449, 0.3065, 0.0564], ["La", 0.6106, 0.6064, 0.1578], ["La", 0.6527, 0.1773, 0.0423], ["La", 0.0471, 0.7119, 0.1043], ["La", 0.8419, 0.6128, 0.3533], ["La", 0.8431, 0.8485, 0.6451], ["N", 0.7039, 0.7279, 0.3016], ["Hf", 0.1703, 0.0764, 0.8686], ["N", 0.3069, 0.0034, 0.9207], ["O", 0.5834, 0.1435, 0.8553], ["La", 0.9298, 0.1684, 0.2047], ["La", 0.674, 0.2364, 0.6968], ["N", 0.4384, 0.2727, 0.6465], ["N", 0.0778, 0.9696, 0.7871], ["O", 0.9837, 0.3758, 0.9609], ["La", 0.9454, 0.3534, 0.5474], ["N", 0.6654, 0.8018, 0.5761], ["La", 0.2762, 0.6463, 0.5902], ["La", 0.2139, 0.335, 0.6885], ["N", 0.6718, 0.633, 0.795], ["Hf", 0.6002, 0.9616, 0.5717], ["O", 0.2129, 0.4164, 0.9067], ["O", 0.6252, 0.4198, 0.6726], ["La", 0.4168, 0.1076, 0.7793], ["La", 0.6933, 0.3171, 0.3191], ["O", 0.3214, 0.8075, 0.6689], ["La", 0.2949, 0.7403, 0.2486], ["La", 0.7871, 0.7007, 0.9384], ["O", 0.8854, 0.8301, 0.076], ["Hf", 0.4612, 0.4521, 0.6482], ["O", 0.7349, 0.0089, 0.6686], ["La", 0.8102, 0.0933, 0.4789], ["O", 0.3712, 0.1343, 0.4134], ["O", 0.1683, 0.0173, 0.4779], ["La", 0.1948, 0.9914, 0.1194], ["La", 0.0317, 0.9348, 0.3607], ["O", 0.7419, 0.3166, 0.8657], ["La", 0.4298, 0.3601, 0.2127], ["O", 0.8565, 0.0104, 0.2988], ["O", 0.1158, 0.2574, 0.5352], ["O", 0.029, 0.3824, 0.7216], ["O", 0.8043, 0.0869, 0.9391], ["N", 0.5046, 0.9225, 0.4345], ["O", 0.9546, 0.6109, 0.9695], ["N", 0.8628, 0.2165, 0.6444], ["N", 0.5036, 0.9558, 0.7009], ["O", 0.7773, 0.2753, 0.148], ["O", 0.8512, 0.5236, 0.5244], ["La", 0.7446, 0.8808, 0.1895], ["La", 0.9518, 0.9549, 0.9455], ["O", 0.3099, 0.7569, 0.437], ["O", 0.133, 0.8362, 0.2331], ["La", 0.6968, 0.5872, 0.6173], ["O", 0.7367, 0.4855, 0.2638], ["N", 0.5988, 0.0007, 0.1126], ["O", 0.8601, 0.2514, 0.3846], ["La", 0.3421, 0.5545, 0.9618], ["La", 0.9115, 0.2468, 0.849], ["O", 0.1153, 0.862, 0.9988], ["N", 0.9379, 0.9586, 0.5339], ["N", 0.0945, 0.0816, 0.259], ["La", 0.548, 0.741, 0.4178], ["O", 0.3022, 0.463, 0.5931], ["O", 0.4713, 0.7276, 0.2065], ["O", 0.5105, 0.3561, 0.4015], ["O", 0.1852, 0.6418, 0.7702], ["O", 0.6451, 0.769, 0.0485], ["O", 0.0193, 0.3299, 0.1877], ["N", 0.4875, 0.6113, 0.589], ["O", 0.2759, 0.2689, 0.1994], ["O", 0.229, 0.6361, 0.0981], ["La", 0.0598, 0.0754, 0.6221], ["La", 0.2271, 0.8178, 0.842], ["O", 0.2248, 0.1589, 0.7409], ["O", 0.5544, 0.2225, 0.2093], ["N", 0.482, 0.4729, 0.0654], ["La", 0.0612, 0.5183, 0.8489], ["O", 0.402, 0.7429, 0.9048], ["La", 0.3311, 0.9304, 0.5203], ["La", 0.5074, 0.7435, 0.7372], ["La", 0.4754, 0.8605, 0.05], ["Hf", 0.4783, 0.2269, 0.4939], ["N", 0.0723, 0.133, 0.9909], ["O", 0.9568, 0.5889, 0.2162], ["N", 0.6161, 0.1376, 0.5047], ["O", 0.8257, 0.8629, 0.8331], ["La", 0.4929, 0.0426, 0.2771], ["O", 0.7287, 0.5386, 0.0231], ["O", 0.4413, 0.4948, 0.7995], ["La", 0.6757, 0.9778, 0.8454], ["La", 0.8812, 0.4501, 0.1053], ["O", 0.3598, 0.9295, 0.1916]]}, "structure_after_r2scan": {"lattice_angstrom": [[12.614, 0.227, 0.132], [0.227, 12.51, 0.204], [0.132, 0.204, 12.167]], "sites_fractional": [["La", 0.1911, 0.1778, 0.3551], ["La", 0.6285, 0.466, 0.9002], ["La", 0.1426, 0.305, 0.0549], ["La", 0.6018, 0.5929, 0.1747], ["La", 0.6604, 0.1767, 0.0393], ["La", 0.0517, 0.7014, 0.1107], ["La", 0.8316, 0.6069, 0.3538], ["La", 0.8338, 0.8396, 0.6397], ["N", 0.69, 0.7244, 0.2978], ["Hf", 0.1737, 0.0804, 0.8674], ["N", 0.3045, 0.0037, 0.927], ["O", 0.5843, 0.1398, 0.8586], ["La", 0.9298, 0.1646, 0.1993], ["La", 0.6732, 0.2381, 0.7054], ["N", 0.4418, 0.2788, 0.648], ["N", 0.0905, 0.975, 0.7882], ["O", 0.9816, 0.3768, 0.9545], ["La", 0.9399, 0.3501, 0.5465], ["N", 0.6532, 0.8063, 0.5829], ["La", 0.2858, 0.6534, 0.5949], ["La", 0.2152, 0.3215, 0.6418], ["N", 0.6965, 0.6167, 0.798], ["Hf", 0.5976, 0.9733, 0.565], ["O", 0.2069, 0.4516, 0.9482], ["O", 0.6219, 0.4174, 0.6895], ["La", 0.4196, 0.1163, 0.7824], ["La", 0.6916, 0.3083, 0.3135], ["O", 0.3296, 0.8086, 0.6716], ["La", 0.3052, 0.748, 0.2482], ["La", 0.7911, 0.7026, 0.9339], ["O", 0.8726, 0.8272, 0.0759], ["Hf", 0.4593, 0.4548, 0.6767], ["O", 0.7316, 0.0015, 0.6607], ["La", 0.8137, 0.0953, 0.4873], ["O", 0.3709, 0.1464, 0.4209], ["O", 0.1699, 0.0103, 0.4775], ["La", 0.1903, 0.9833, 0.1162], ["La", 0.0331, 0.9287, 0.3646], ["O", 0.7372, 0.3065, 0.8787], ["La", 0.4238, 0.3444, 0.2161], ["O", 0.8556, 0.008, 0.3017], ["O", 0.1066, 0.2522, 0.5108], ["O", 0.0487, 0.3819, 0.7063], ["O", 0.8156, 0.0854, 0.9519], ["N", 0.5132, 0.9311, 0.4267], ["O", 0.9591, 0.6121, 0.967], ["N", 0.8629, 0.2163, 0.6539], ["N", 0.4809, 0.9774, 0.6741], ["O", 0.7795, 0.2765, 0.1422], ["O", 0.8503, 0.5212, 0.5284], ["La", 0.748, 0.8889, 0.2042], ["La", 0.9576, 0.9489, 0.9444], ["O", 0.3359, 0.7604, 0.4373], ["O", 0.1323, 0.824, 0.2398], ["La", 0.6912, 0.579, 0.6231], ["O", 0.7376, 0.4799, 0.2736], ["N", 0.6054, 0.9911, 0.1146], ["O", 0.856, 0.2474, 0.3852], ["La", 0.3506, 0.5662, 0.9915], ["La", 0.913, 0.2441, 0.8584], ["O", 0.1126, 0.8528, 0.0037], ["N", 0.9404, 0.9526, 0.5398], ["N", 0.0872, 0.0707, 0.2558], ["La", 0.5507, 0.7487, 0.4359], ["O", 0.3041, 0.4736, 0.6267], ["O", 0.4597, 0.718, 0.1413], ["O", 0.5113, 0.3526, 0.3922], ["O", 0.1656, 0.6606, 0.7553], ["O", 0.6095, 0.826, 0.9038], ["O", 0.0156, 0.3242, 0.1857], ["N", 0.4879, 0.608, 0.6097], ["O", 0.2737, 0.2518, 0.1901], ["O", 0.2287, 0.6344, 0.1285], ["La", 0.0558, 0.0663, 0.6208], ["La", 0.2192, 0.8171, 0.8355], ["O", 0.2303, 0.1662, 0.7414], ["O", 0.5569, 0.2157, 0.2035], ["N", 0.4908, 0.466, 0.0882], ["La", 0.0704, 0.5172, 0.8411], ["O", 0.3847, 0.7442, 0.9037], ["La", 0.3402, 0.9358, 0.5241], ["La", 0.5101, 0.756, 0.7498], ["La", 0.4642, 0.8721, 0.0262], ["Hf", 0.4809, 0.2295, 0.4945], ["N", 0.0696, 0.1325, 0.9874], ["O", 0.9501, 0.5833, 0.2187], ["N", 0.6217, 0.146, 0.502], ["O", 0.8441, 0.8611, 0.8265], ["La", 0.4877, 0.0418, 0.2652], ["O", 0.7237, 0.5569, 0.0378], ["O", 0.4512, 0.491, 0.8314], ["La", 0.6908, 0.9781, 0.8522], ["La", 0.8832, 0.4513, 0.106], ["O", 0.3555, 0.931, 0.1908]]}, "run_times": ["r²SCAN and HSE06 on the channel's crystal in our DFT code (8 atoms): 8 s on 16 vCPUs (Intel Xeon).", "melt, quench and vibrations of the glass with PET-MAD, 6 runs (94 atoms): 1,644 to 1,760 s each on 4 vCPUs (AMD EPYC).", "r²SCAN relaxation of the glass in our DFT code, 6 runs (94 atoms): 402 to 1,306 s each on 16 vCPUs (AMD EPYC, Intel Xeon).", "levels of the glass in our DFT code, once with HSE06 and twice with dielectric-dependent PBE0, 6 runs (94 atoms): 404 to 981 s each on 16 vCPUs (AMD EPYC, Intel Xeon).", "melt and quench of the insulator on the channel with PET-MAD, 10 runs (270 atoms): 1,060 to 19,045 s each on 16 vCPUs (AMD EPYC).", "r²SCAN relaxation of the stack in our DFT code, 10 runs (366 atoms): 246 to 635 s each on 16 vCPUs (AMD EPYC, Intel Xeon)."]}